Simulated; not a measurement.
{"material": "amorphous Zr₃₃Ti₃₀Hf₂₃Al₁₄ oxide", "nominal_atomic_percent": {"Al": 4.78, "Hf": 7.85, "O": 65.87, "Ti": 10.24, "Zr": 11.26}, "how_its_cells_were_made": "The learned potential PET-MAD-S 1.6 cooled 6 melts of about 98 atoms (starting temperature 3600 to 4300 K) at 80 to 95 K/ps, with its pressure corrected to DFT's, to 45% of their starting temperature, and then to 300 K in a few ps. VASP, in r²SCAN+rVV10 without spin, then relaxed each glass's atoms and volume at 0 K. Springs kept the hot anions from pairing. So fast a quench leaves more disorder than a real glass has, and the composition may really crystallise or unmix.", "cell": "Number 2 of 6. One cell's values scatter about the glass's.", "atoms_in_the_cell": {"Al": 6, "Hf": 7, "O": 65, "Ti": 10, "Zr": 11}, "structure": {"method": "A learned potential's quench, last relaxed in r²SCAN+rVV10 by our DFT code.", "cubic_cell_side_angstrom": 10.571, "positions_angstrom": {"Al": [[10.0, 0.09, 9.25], [9.4, 10.0, 6.16], [0.66, 4.32, 4.1], [5.71, 6.57, 8.58], [2.95, 10.36, 2.0], [8.06, 5.01, 8.27]], "Hf": [[6.65, 1.25, 6.08], [5.65, 9.97, 3.27], [0.45, 5.64, 9.19], [10.04, 2.58, 6.74], [2.88, 6.12, 6.46], [6.36, 0.46, 9.35], [0.62, 1.36, 3.4]], "O": [[8.65, 5.94, 5.09], [2.08, 1.92, 9.61], [5.79, 3.08, 5.93], [8.68, 1.05, 6.22], [5.26, 6.38, 1.86], [9.05, 8.35, 5.61], [6.19, 6.06, 4.33], [9.4, 9.59, 7.91], [2.98, 9.93, 7.07], [3.94, 4.4, 4.16], [4.24, 0.76, 2.78], [0.02, 10.47, 4.91], [2.01, 1.4, 1.76], [1.12, 9.88, 9.04], [3.82, 1.89, 7.67], [0.47, 5.05, 0.67], [6.74, 0.33, 1.65], [6.48, 2.13, 8.2], [7.62, 8.61, 10.49], [9.3, 0.96, 2.57], [1.43, 1.77, 6.93], [4.07, 8.9, 2.38], [9.19, 8.76, 3.08], [10.17, 9.92, 0.35], [7.99, 6.34, 2.05], [6.84, 0.91, 4.1], [7.94, 3.45, 3.95], [2.77, 9.57, 0.36], [1.29, 5.2, 5.45], [8.46, 3.86, 6.87], [6.33, 5.12, 7.5], [1.62, 10.08, 3.14], [7.31, 6.16, 9.57], [4.81, 9.76, 8.89], [10.5, 2.85, 4.75], [5.14, 4.11, 9.52], [7.27, 2.82, 0.48], [4.29, 7.13, 7.53], [3.56, 3.5, 1.12], [5.09, 7.25, 10.1], [6.8, 8.51, 2.35], [9.2, 4.3, 9.44], [9.94, 1.75, 8.64], [6.67, 7.82, 7.69], [6.25, 8.77, 4.92], [2.0, 7.04, 10.38], [10.16, 2.51, 0.71], [0.56, 4.06, 7.67], [8.28, 0.59, 10.0], [0.04, 5.79, 3.35], [4.82, 1.39, 10.33], [4.82, 0.28, 5.61], [2.09, 4.39, 9.52], [1.48, 3.46, 2.82], [0.78, 8.1, 1.86], [9.25, 6.29, 7.77], [3.5, 4.34, 7.23], [1.28, 6.7, 7.56], [1.08, 7.87, 5.02], [10.17, 7.46, 9.83], [5.6, 2.97, 2.37], [2.5, 1.67, 4.54], [3.73, 7.06, 4.91], [2.8, 6.21, 2.32], [6.68, 10.3, 7.41]], "Ti": [[8.92, 2.6, 10.09], [0.37, 8.91, 3.79], [4.39, 6.03, 3.6], [6.85, 6.96, 0.94], [5.26, 3.02, 0.46], [0.94, 8.63, 10.49], [2.18, 3.14, 8.11], [5.2, 3.51, 7.77], [1.0, 6.28, 1.92], [3.06, 0.95, 6.17]], "Zr": [[3.0, 0.13, 9.11], [3.61, 2.7, 3.04], [1.57, 3.2, 0.62], [8.44, 9.82, 1.47], [5.12, 9.0, 6.84], [8.4, 7.97, 8.73], [7.14, 4.57, 5.3], [7.52, 2.15, 2.56], [10.37, 6.62, 5.97], [3.72, 7.51, 0.89], [7.72, 7.54, 4.04]]}}, "density": {"method": "The volume that VASP's r²SCAN+rVV10 gave after the learned potential's quench.", "known_error": "It was 4% from the measured density (root mean square) in 45 oxide glasses and dense films.", "g_per_cm3": 5.53}, "thermal_conductivity": {"method": "Calculated by the harmonic theory of Allen and Feldman, in r²SCAN+rVV10 without spin, by our plane-wave PAW DFT code. That relaxed the cell's atoms again at its volume, to 0.003 eV/Å, and found its force constants by perturbation theory, at 500 eV and Γ. They were interpolated to 4×4×4 wavevectors, with the long-ranged forces of the Born charges. A mode's diffusivity sums its couplings to the others by the heat flux, and we gave that sum's delta function a Gaussian's standard deviation of 1.3 meV, which is four spacings of the lower half of the modes. The modes have Bose–Einstein statistics, and the structure is frozen at every temperature. Anharmonicity, the long free paths of sound waves, any electrons' heat and a film's interfaces are left out.", "known_error": "It usually reads low, and it failed its check on films. For about 55 bulk oxide glasses at room temperature, it gave a median 0.8 of the measured value, and 0.65 to 1.1 for eight in ten. About a quarter of those were measured as diffusivities, which we multiplied by our own heat capacities. For 19 oxide and nitride films the median was 0.8 too, but that range was 0.5 to 1.6, and it predicted the changes between one laboratory's films no better than assuming none. In–Zn and In–Ga–Zn oxides read 0.45 to 0.75, and no oxide of Hf or Zr could be checked. Other temperatures are nearly unchecked, and the cold values can be much lower still, as Si₃N₄'s was at 100 K.", "at_300_k_w_per_m_k": 0.966, "along_x_y_and_z_at_300_k_w_per_m_k": [1.04, 0.884, 0.978], "by_temperature_w_per_m_k": {"100 K": 0.417, "150 K": 0.618, "200 K": 0.771, "250 K": 0.884, "300 K": 0.966, "400 K": 1.07, "500 K": 1.13, "600 K": 1.16}}, "dielectric_response": {"method": "Perturbation theory in r²SCAN+rVV10 by our DFT code, on a shifted 2×2×2 mesh, with the ions' part from the harmonic modes at Γ. One soft mode can dominate that part in a cell.", "known_error": "These weren't themselves checked against measurements. In 356 oxide cells both constants were a median 2% above those of a method in VASP, whose static constant erred by about 25% against measured oxides. That one was 1.6 to 1.8 times too high for five of nine films with much La or Zr, and only 0.4 to 0.6 of the four highest measured constants, those of Nb₂O₅, SrTa₂O₆, LaLuO₃ and a bismuth borate.", "electronic_dielectric_constant": 4.46, "static_dielectric_constant": 18.5, "mean_born_charges_e": {"Al": 3.08, "Hf": 5.12, "O": -2.42, "Ti": 4.6, "Zr": 5.19}}, "run_times": ["r²SCAN+rVV10 relaxation, perturbation theory with a field and Allen–Feldman sums in our DFT code (99 atoms): 534 s on 16 vCPUs (AMD EPYC)."]}